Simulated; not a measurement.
{"formula": "MnPd3Zn", "space_group": "Cmcm", "property": "Bader charges", "method": {"name": "r²SCAN, with Bader's analysis of the density", "program": "our DFT code", "known_error": "In our tests on over 100 crystals, our DFT code's and VASP's mean charges of an element differed by 0.01 e in the median, and by about 0.3 e at most, in perchlorates, where our DFT code's match a calculation with all the electrons."}, "notes": ["Sites are numbered by element in the order of the structure's list, and are given only where an element's atoms differ by 0.05 e or more.", "A Bader charge is not an oxidation state: in a salt it's usually smaller, and in an alloy it also counts how the atoms share the space.", "Our own script averages the atoms' charges, and gives any maximum of the density on a bond between two like atoms of a non-metal or metalloid to those atoms.", "Electrons between the atoms, as in an electride, count as an atom's unless the density has a maximum there.", "The remaining notes are on the crystal's structure and ground state.", "r²SCAN can give a metal moments that are too large, or that the real one lacks, and can choose the wrong order."], "values": {"mean_charges_e": {"Mn": 0.91, "Pd": -0.44, "Zn": 0.41}, "charges_of_unlike_sites_e": {"Pd1": -0.36, "Pd2": -0.6, "Pd3": -0.37}, "mean_basin_volumes_Å3": {"Mn": 10.7, "Pd": 16.8, "Zn": 11.4}}, "structure": {"cell": {"a": 4.084, "b": 17.469, "c": 4.061}, "sites": [["Mn", "4c", 0, 0.1505, 0.25], ["Pd", "4c", 0, 0.5556, 0.25], ["Pd", "4c", 0, 0.7503, 0.25], ["Pd", "4c", 0, 0.9434, 0.25], ["Zn", "4c", 0, 0.3495, 0.25]], "relaxed_in": "r²SCAN", "starting_structure": "a calculated one from the Alexandria database"}, "ground_state": {"method": "r²SCAN", "program": "our DFT code", "energy_above_hull_meV_per_atom": 31, "magnetic_order": "antiferromagnetic"}, "run_times": {"this_property": ["Our DFT code, r²SCAN single point with Bader charges (10 atoms, 576 k-points, spin-polarised): 65 s on 16 vCPUs (AMD EPYC)."]}}